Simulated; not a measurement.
{"material": "amorphous Al₅₃Y₃₉Si₈ oxide", "family": "amorphous high-κ oxides", "design": {"base": "Al", "second": "Y", "second_percent": 39, "third": "Si", "third_percent": 8, "fourth": null, "fourth_percent": 0, "nitrogen": 0}, "nominal_atomic_percent": {"Al": 20.87, "O": 60.63, "Si": 3.15, "Y": 15.35}, "method": "One cell of this glass, which learned potentials quenched from the melt and DFT then relaxed. One cell's values scatter about the glass's. Springs kept the hot anions from pairing. So fast a quench leaves more disorder than a real glass has, and the composition may really crystallise or unmix. VASP then calculated the cells in r²SCAN+rVV10 at one k-point, without spin. A cell counts as relaxed if no force is over 0.15 eV/Å. A learned potential proposes how the ions follow a strain or a field, and directions in which it slides are pinned. That can leave one cell's modulus a fifth too high. The moduli are Voigt's averages, an upper bound. Neighbours are counted within 1.32 times the cation's usual distance to its three nearest anions, and their means are over the cations. The mean bond length averages each kind of bond's median. The formation energy is from the elements' crystals and molecules, whose runs had their own cutoff and k-meshes, with no correction. The electrons' responses are plain r²SCAN's. The spectrum is of independent electrons on a finer mesh, with the empty bands raised by HSE06's shift. Tauc's line is fitted where α is 30,000 to 200,000 per cm, and no gap is given where it ends well below the cells' lowest transitions. The index is at 633 nm, from ε∞ in a finite field, with that spectrum's dispersion.", "check_against_measurements": {"summary": "Against measurements on dense films and bulk glasses of oxides and oxynitrides, this method's mean error, and its root-mean-square error in a change, were: density 1% low and 5% (45 cases); Young's modulus 18% low and 21% (29 cases); index 1% high and 3% (34 cases); dielectric constant κ 3% low and 37% (76 cases); Tauc gap 13% low and 23% (31 cases, and 1 with no value). Over amorphous materials of all sorts, they were 1% high and 2% for 50 bond lengths, and 1% high and 13% for 53 coordination numbers. No formation energy or thermal conductivity was compared.", "properties": {"density": {"bar": "met", "least_change_taken_as_resolved": "12%"}, "Young's modulus": {"bar": "missed, with an error in a change of 21% (23% among films), against a bar of 11% and 64% for predicting no change", "least_change_taken_as_resolved": "26%"}, "refractive index": {"bar": "missed, with an error in a change of 4.1% among films, against a bar of 3.5% and 19% for predicting no change", "least_change_taken_as_resolved": "7%"}, "dielectric constant κ": {"bar": "missed, with an error in a change of 37% (45% among films), against a bar of 15% and 90% for predicting no change", "least_change_taken_as_resolved": "57%"}, "Tauc gap": {"bar": "missed, with an error in a change of 23%, against a bar of 9% and 39% for predicting no change", "least_change_taken_as_resolved": "26%"}, "mean bond length": {"bar": "missed, with an error in a change of 2.7% among films, against a bar of 2% and 22% for predicting no change", "least_change_taken_as_resolved": "4%"}, "mean coordination number": {"bar": "missed, with an error in a change of 13% (15% among films), against a bar of 10% and 69% for predicting no change", "least_change_taken_as_resolved": "17%"}}}, "atoms_in_the_cell": {"Al": 21, "O": 62, "Si": 4, "Y": 15}, "density_g_per_cm3": 4.074, "youngs_modulus_gpa": 135.255, "mean_coordination": 5.475, "mean_bond_length_angstrom": 2.055, "formation_energy_ev_per_atom": -3.456, "bulk_modulus_gpa": 111.719, "shear_modulus_gpa": 52.093, "failures": [], "structure_from_the_learned_potential": {"cubic_cell_side_angstrom": 10.709, "positions_angstrom": {"Al": [[1.394, 7.105, 8.321], [1.325, 1.199, 3.587], [7.31, 7.437, 8.251], [3.187, 9.511, 9.233], [6.528, 1.744, 5.77], [9.74, 7.785, 6.239], [3.854, 6.567, 2.808], [6.939, 4.96, 9.76], [7.246, 0.411, 3.113], [5.058, 1.151, 9.63], [5.627, 7.665, 0.19], [2.235, 4.514, 7.165], [9.82, 4.593, 1.826], [10.229, 10.04, 2.793], [10.245, 7.103, 3.64], [0.425, 2.385, 7.475], [7.047, 4.773, 6.676], [4.012, 3.829, 9.256], [4.69, 4.59, 1.156], [5.982, 9.972, 7.732], [1.166, 10.238, 5.753]], "O": [[4.641, 2.388, 8.522], [6.996, 0.626, 7.079], [6.041, 6.563, 9.394], [4.429, 10.583, 8.493], [9.555, 8.575, 10.45], [7.558, 1.515, 1.626], [10.232, 3.03, 8.879], [9.383, 0.297, 9.479], [9.444, 1.867, 6.637], [10.444, 7.206, 7.761], [4.114, 8.191, 9.935], [3.446, 9.775, 2.246], [0.345, 2.597, 3.99], [2.139, 2.949, 8.136], [2.422, 0.537, 4.858], [4.161, 0.957, 0.439], [1.93, 10.395, 10.13], [0.571, 3.774, 1.268], [3.111, 3.897, 0.132], [3.046, 3.554, 5.528], [7.913, 3.901, 0.22], [1.209, 0.729, 7.165], [2.438, 6.821, 1.694], [6.359, 6.393, 6.876], [2.323, 8.824, 5.286], [5.39, 0.609, 2.814], [5.429, 4.232, 10.272], [2.334, 8.636, 7.985], [0.105, 8.388, 2.592], [6.772, 8.987, 8.961], [8.438, 6.371, 9.326], [8.567, 10.127, 2.396], [0.397, 7.102, 5.206], [7.47, 4.143, 8.268], [6.847, 9.883, 4.471], [2.619, 6.349, 4.199], [2.628, 2.216, 2.735], [5.725, 9.482, 0.912], [0.525, 4.004, 6.456], [8.894, 7.764, 4.541], [7.449, 7.56, 0.724], [4.878, 7.677, 3.823], [3.844, 4.99, 7.988], [6.421, 3.492, 5.678], [8.503, 3.758, 2.656], [6.723, 0.951, 9.811], [10.431, 5.394, 3.308], [4.994, 6.377, 1.311], [4.929, 1.224, 5.374], [7.757, 1.534, 4.47], [2.354, 6.473, 6.74], [10.66, 10.663, 4.398], [3.798, 4.689, 2.766], [8.669, 5.147, 6.09], [1.238, 7.623, 10.043], [8.133, 8.31, 6.887], [5.242, 8.886, 6.529], [1.324, 5.367, 8.715], [9.811, 6.046, 0.781], [10.481, 9.418, 6.568], [0.789, 0.343, 2.01], [5.906, 3.52, 2.059]], "Si": [[7.42, 3.112, 1.584], [2.002, 7.246, 5.342], [8.858, 7.159, 0.052], [4.679, 10.545, 1.543]], "Y": [[1.497, 5.549, 0.209], [8.312, 1.981, 8.711], [9.866, 5.003, 8.006], [9.284, 3.358, 4.866], [8.739, 10.54, 5.759], [4.541, 2.795, 3.763], [1.736, 4.268, 3.751], [3.275, 1.658, 6.824], [0.127, 9.612, 8.872], [1.875, 1.948, 0.667], [4.312, 9.811, 4.472], [1.76, 8.783, 1.156], [6.735, 7.783, 5.011], [7.869, 10.083, 0.154], [4.397, 7.075, 7.87]]}}, "structure_relaxed_by_dft": {"cubic_cell_side_angstrom": 10.698, "positions_angstrom": {"Al": [[1.394, 7.089, 8.31], [1.322, 1.197, 3.576], [7.302, 7.433, 8.239], [3.182, 9.501, 9.218], [6.523, 1.74, 5.766], [9.727, 7.77, 6.225], [3.851, 6.564, 2.802], [6.935, 4.958, 9.749], [7.237, 0.408, 3.114], [5.055, 1.151, 9.624], [5.619, 7.658, 0.187], [2.239, 4.505, 7.158], [9.812, 4.578, 1.825], [10.213, 10.026, 2.792], [10.234, 7.088, 3.63], [0.422, 2.379, 7.47], [7.03, 4.769, 6.662], [4.009, 3.822, 9.25], [4.686, 4.58, 1.157], [5.977, 9.967, 7.728], [1.169, 10.228, 5.741]], "O": [[4.646, 2.387, 8.511], [6.986, 0.628, 7.078], [6.041, 6.558, 9.382], [4.424, 10.574, 8.486], [9.561, 8.572, 10.458], [7.55, 1.506, 1.625], [10.225, 3.028, 8.879], [9.371, 0.291, 9.452], [9.432, 1.875, 6.636], [10.432, 7.197, 7.749], [4.109, 8.182, 9.919], [3.433, 9.767, 2.247], [0.342, 2.593, 3.982], [2.139, 2.942, 8.139], [2.425, 0.545, 4.848], [4.154, 0.958, 0.44], [1.928, 10.387, 10.115], [0.567, 3.763, 1.257], [3.114, 3.898, 0.139], [3.056, 3.565, 5.536], [7.904, 3.898, 0.217], [1.206, 0.728, 7.149], [2.428, 6.823, 1.702], [6.35, 6.389, 6.865], [2.319, 8.819, 5.28], [5.389, 0.606, 2.813], [5.428, 4.228, 10.261], [2.322, 8.628, 7.972], [0.107, 8.38, 2.596], [6.771, 8.981, 8.951], [8.439, 6.37, 9.314], [8.551, 10.106, 2.398], [0.394, 7.088, 5.198], [7.465, 4.148, 8.255], [6.839, 9.877, 4.474], [2.626, 6.343, 4.197], [2.619, 2.22, 2.731], [5.714, 9.464, 0.908], [0.534, 3.992, 6.448], [8.886, 7.754, 4.529], [7.437, 7.547, 0.717], [4.873, 7.671, 3.815], [3.84, 4.993, 7.995], [6.409, 3.485, 5.667], [8.488, 3.757, 2.657], [6.717, 0.947, 9.807], [10.425, 5.376, 3.308], [4.98, 6.368, 1.3], [4.924, 1.218, 5.375], [7.753, 1.536, 4.466], [2.347, 6.46, 6.735], [10.655, 10.657, 4.39], [3.796, 4.686, 2.768], [8.656, 5.149, 6.079], [1.244, 7.607, 10.027], [8.129, 8.304, 6.879], [5.237, 8.882, 6.524], [1.322, 5.352, 8.707], [9.801, 6.04, 0.791], [10.471, 9.404, 6.546], [0.78, 0.344, 2.005], [5.896, 3.516, 2.059]], "Si": [[7.41, 3.106, 1.582], [1.999, 7.239, 5.337], [8.857, 7.153, 0.054], [4.67, 10.534, 1.542]], "Y": [[1.498, 5.545, 0.215], [8.3, 1.989, 8.714], [9.857, 4.996, 7.994], [9.271, 3.356, 4.857], [8.732, 10.534, 5.765], [4.531, 2.795, 3.766], [1.736, 4.259, 3.761], [3.276, 1.653, 6.822], [0.125, 9.59, 8.85], [1.855, 1.945, 0.655], [4.316, 9.804, 4.472], [1.748, 8.778, 1.149], [6.732, 7.772, 4.996], [7.865, 10.076, 0.161], [4.393, 7.077, 7.857]]}}, "run_times": ["melt and quench on the learned potential PET-MAD-S 1.6 (with VASP's single points, to correct its pressure), 6 runs (99 to 102 atoms): 4,190 to 6,581 s each on 4 vCPUs (AMD EPYC).", "r²SCAN+rVV10 relaxation in VASP, 6 runs (99 to 102 atoms): 273 to 802 s each on 16 vCPUs (AMD EPYC, Intel Xeon).", "r²SCAN response to a field in VASP, 4 runs (99 atoms): 896 to 1,174 s each on 16 vCPUs (AMD EPYC, Intel Xeon).", "r²SCAN+rVV10 force constants in VASP, 4 runs (99 atoms): 344 to 936 s each on 16 vCPUs (AMD EPYC, Intel Xeon).", "r²SCAN+rVV10 elastic constants in VASP, 6 runs (99 to 102 atoms): 558 to 1,536 s each on 16 vCPUs (AMD EPYC).", "HSE06 levels in VASP, 4 runs (99 atoms): 127 to 253 s each on 16 vCPUs (AMD EPYC).", "r²SCAN optical spectrum in VASP, 4 runs (99 atoms): 416 to 869 s each on 16 vCPUs (AMD EPYC, Intel Xeon)."]}